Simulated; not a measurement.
{"formula": "BaNd2BeO5", "space_group": "P2_1/c", "property": "dielectric response", "method": {"name": "r²SCAN perturbation theory, at 0 K", "program": "our DFT code", "known_error": "In our tests against measurements, in r²SCAN, electronic permittivities of main-group and closed-shell compounds were typically 4% too high (65 crystals), and static ones under 20 were 4% off (85, mostly measured at room temperature); in oxides with 4f in the core, three electronic ones were within 7% and four static ones under 30 were 1 to 22% off."}, "notes": ["The indices and the reflectance, at normal incidence, hold well below the gap and above the vibrations, and the polarisability is by Clausius and Mossotti's relation. A single permittivity is a mean over directions, and the single index and the reflectance follow from the mean electronic permittivity. The principal indices are listed lowest first, and the birefringence is their spread.", "Tensors have x along a and y in the plane of a and b, and a Born tensor is that of the atom at its site's listed position, with a row for each direction of the field. An element's sites are numbered in the structure's order.", "The listed frequencies are harmonic, at Γ and transverse, with each degenerate set given once. Stability away from Γ wasn't calculated.", "The remaining notes are on the crystal's structure and ground state.", "Nd is calculated as trivalent, with its 4f electrons held in the core, so their moment and levels are left out. Its PAW file is pslibrary's, regenerated with an added f projector that was set by agreement with VASP.", "The gap in r²SCAN is usually too narrow, but the 4f levels that are left out, above all Pr's and Tb's, can really lie inside a wide gap, and make the real one narrower still."], "structure": {"cell": {"a": 7.436, "b": 6.694, "c": 9.748, "beta": 90.74}, "sites": [["Ba", "4e", 0.0208, 0.0823, 0.3269], ["Nd", "4e", 0.2559, 0.5937, 0.4773], ["Nd", "4e", 0.478, 0.0834, 0.3243], ["Be", "4e", 0.2605, 0.1921, 0.5968], ["O", "4e", 0.0695, 0.1924, 0.062], ["O", "4e", 0.2784, 0.5196, 0.0101], ["O", "4e", 0.279, 0.1303, 0.7687], ["O", "4e", 0.2839, 0.6665, 0.7178], ["O", "4e", 0.4404, 0.1809, 0.0652]], "relaxed_in": "r²SCAN", "starting_structure": "a measured one from the Crystallography Open Database"}, "values": {"static_permittivity": 18.6, "electronic_permittivity": 4.32, "ionic_permittivity": 14.3, "refractive_index": 2.08, "principal_refractive_indices": [2.061, 2.081, 2.092], "birefringence": 0.032, "reflectance_below_the_gap": 0.123, "electronic_polarisability_Å3_per_formula_unit": 15.2, "static_permittivity_tensor": [[16.7, 0, -0.2], [0, 18.9, 0], [-0.2, 0, 20.3]], "electronic_permittivity_tensor": [[4.38, 0, 0.01], [0, 4.25, 0], [0.01, 0, 4.33]], "born_charges_e": [{"site": "Ba", "mean": 2.78, "tensor": [[3.11, 0.05, -0.04], [0.05, 2.48, -0.06], [-0.04, -0.06, 2.74]]}, {"site": "Nd1", "mean": 3.97, "tensor": [[4.08, 0.08, -0.02], [0.04, 3.9, 0.11], [-0.06, 0.03, 3.95]]}, {"site": "Nd2", "mean": 3.83, "tensor": [[3.74, 0.04, 0.1], [0.08, 3.95, -0.1], [0.14, -0.02, 3.81]]}, {"site": "Be", "mean": 1.81, "tensor": [[1.9, -0.09, 0.07], [-0.02, 1.81, -0.02], [0.04, -0.01, 1.73]]}, {"site": "O1", "mean": -2.45, "tensor": [[-2.83, -0.01, -0.04], [-0.06, -2.3, -0.03], [-0.1, -0.05, -2.2]]}, {"site": "O2", "mean": -2.46, "tensor": [[-2.44, -0.07, -0.04], [-0.02, -2.39, 0.03], [-0.03, -0.05, -2.54]]}, {"site": "O3", "mean": -2.5, "tensor": [[-2.39, 0, -0.01], [-0.04, -2.54, 0.06], [0.06, 0.06, -2.57]]}, {"site": "O4", "mean": -2.6, "tensor": [[-2.54, -0.02, -0.08], [-0.06, -2.57, 0.08], [-0.13, 0.15, -2.69]]}, {"site": "O5", "mean": -2.39, "tensor": [[-2.62, 0.06, 0.07], [0.11, -2.32, -0.08], [0.12, -0.11, -2.22]]}], "infrared_active_frequencies_cm-1": [83, 90, 93, 97, 106, 107, 123, 130, 136, 139, 145, 151, 167, 170, 187, 207, 214, 240, 248, 252, 273, 277, 284, 290, 292, 300, 322, 322, 323, 325, 337, 364, 372, 380, 396, 435, 456, 462, 467, 487, 501, 526, 535, 589, 624, 638, 678, 731, 732, 776, 777], "permittivity_that_each_adds": [0.0, 0.03, 0.04, 0.0, 0.04, 0.03, 0.04, 0.03, 0.03, 0.25, 0.09, 0.07, 1.63, 0.5, 0.51, 1.82, 2.73, 0.78, 0.85, 2.06, 0.09, 0.0, 0.22, 0.17, 0.62, 0.44, 0.09, 0.01, 0.03, 0.09, 0.08, 0.04, 0.1, 0.07, 0.0, 0.0, 0.03, 0.0, 0.01, 0.0, 0.01, 0.01, 0.05, 0.12, 0.0, 0.1, 0.0, 0.12, 0.08, 0.05, 0.14], "other_optical_frequencies_cm-1": [83, 85, 95, 101, 107, 110, 120, 125, 126, 129, 131, 140, 152, 163, 166, 169, 186, 198, 216, 222, 256, 260, 271, 281, 284, 289, 292, 294, 312, 327, 335, 340, 348, 348, 384, 389, 391, 411, 425, 428, 450, 470, 487, 504, 510, 523, 585, 615, 653, 673, 745, 750, 794, 799], "highest_polar_longitudinal_frequency_cm-1": 840}, "ground_state": {"method": "r²SCAN", "program": "our DFT code", "energy_above_hull_meV_per_atom": 0, "magnetic_order_without_4f_moments": "none"}, "notes_on_the_results": {"notes": ["Of the 14.3 that the ions add to the mean permittivity, 2.73 comes from the vibration at 214 cm⁻¹ (kinetic energy 72% O and 21% Nd), 2.06 from that at 252 cm⁻¹ (82% O and 16% Nd) and 1.82 from that at 207 cm⁻¹ (54% Nd and 39% O). The lowest vibration that adds 0.1 or more is at 139 cm⁻¹ (51% Nd and 40% Ba), and adds 0.25. The polar vibrations' mean frequency, weighted by what each adds and taken over inverse squares, is 215 cm⁻¹.", "The lowest optical vibration's kinetic energy is 54% Nd and 44% Ba, and the highest one's 78% Be and 21% O.", "The structure's symmetry forbids piezoelectricity."]}, "run_times": {"this_property": ["Our DFT code, r²SCAN DFPT Γ-point phonons, permittivity and Born charges with their ground state (36 atoms, 24 k-points): 43 min on 16 vCPUs (Intel Xeon)."]}}